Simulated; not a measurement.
{"formula": "Mg4Cu2Ga3", "space_group": "C2/m", "property": "orbital make-up of the electronic states", "method": {"name": "r²SCAN, with Löwdin's projections of the states", "program": "our DFT code", "known_error": "In our tests on 61 crystals, our DFT code and VASP agreed within 0.05 eV on a centre and 1 point on a share nine times in ten, but another choice of orbitals often changes a share by 10 to 60% of itself, and typically moves a centre by 0.1 eV, or by 0.3 for an early metal's d and 0.7 for a metal's p."}, "notes": ["Our DFT code projects the states on free atoms' orbitals, made orthogonal by Löwdin's method, and our own script averages over energy, so counts and shares are approximate.", "A shell's centre is the mean energy of the middle 80% of its filled states, over all its element's atoms, and its marks are the means around their 10% and 90% points. Its count includes its share of the bonds, so a formally empty shell has one too.", "Energies are from the Fermi level, and states are counted down to −12 eV, or −17 for Ga 4s and Ga 4p. A shell may have gaps between its marks, so its centre is a mean and needn't be a level. Weight in a distant band can pull a mark far out, and the centre too.", "Densities of states are of both spins, and are converged to about 5%, except beside narrow peaks and in dips. Those at the Fermi level are averaged over about 0.1 eV, so beside a steep edge they take in its tail.", "The rest of the states lies in shells that aren't named, such as most elements' outer s, or in no orbital, as between the atoms. Most metals' empty p shells aren't projected on, so their neighbours' counts and shares take in part of that weight."], "structure": {"cell": {"a": 13.715, "b": 4.193, "c": 5.46, "beta": 93.8}, "sites": [["Mg", "4i", 0.2197, 0, 0.1829], ["Mg", "4i", 0.41, 0, 0.6292], ["Cu", "4i", 0.4138, 0, 0.1195], ["Ga", "2a", 0, 0, 0], ["Ga", "4i", 0.1456, 0, 0.6784]], "relaxed_in": "r²SCAN", "starting_structure": "a calculated one from the Alexandria database"}, "values": {"filled_shells": {"Cu 3d": {"electrons_per_atom": 9.7, "centre_eV": -3.84, "lower_mark_eV": -4.5, "upper_mark_eV": -3.0}, "Ga 4s": {"electrons_per_atom": 1.5, "centre_eV": -6.59, "lower_mark_eV": -9.3, "upper_mark_eV": -2.1}, "Ga 4p": {"electrons_per_atom": 3.1, "centre_eV": -3.07, "lower_mark_eV": -6.7, "upper_mark_eV": -0.7}}, "states_at_the_fermi_level_per_eV_per_atom": 0.28, "mean_states_per_eV_per_atom_in_ranges_from_the_fermi_level": {"−1.5 to 0 eV": 0.31, "−0.3 to 0 eV": 0.3, "0 to 0.3 eV": 0.26, "0 to 1.5 eV": 0.29}, "shares_at_the_fermi_level_percent": {"Ga 4p": 53, "Ga 4s": 7, "Cu 3d": 6, "the rest": 34}, "states_at_the_fermi_level_per_eV_per_atom_of_its_element": {"Cu 3d": 0.078, "Ga 4s": 0.06, "Ga 4p": 0.45}}, "ground_state": {"method": "r²SCAN", "program": "our DFT code", "energy_above_hull_meV_per_atom": 78, "magnetic_order": "none"}, "notes_on_the_results": {"notes": ["Within 1.5 eV of the Fermi level the density of states, per eV and atom and averaged over about 0.1 eV, is highest (0.40) at −1.35 eV. Within 1.5 eV of the Fermi level it is lowest (0.25) at +0.15 eV."]}, "run_times": {"this_property": ["Our DFT code, r²SCAN single point with density of states (9 atoms, 567 k-points, 3,072-point k-mesh for the density of states): 40 s on 16 vCPUs (AMD EPYC)."]}}